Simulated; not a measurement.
{"material": "amorphous La₀.₈Y₀.₂O₁.₂₉N₀.₁₄ on GaN", "family": "amorphous insulators on GaN and silicon carbide", "design": {"channel": "GaN", "host": "La", "guest": "Y", "share": 0.2, "nitrogen": 0.1}, "what": "one cell of amorphous La₀.₈Y₀.₂O₁.₂₉N₀.₁₄", "formula": "La32Y8N6O51", "method": "Quenched from the melt with the learned potential PET-MAD, which also gave the vibrations, and relaxed with its cell in r²SCAN (our DFT code). The gap with vibrations is from one snapshot, so its difference from the gap at rest is noisy. A gap is at Γ. It passes over one filled level for every 20 anions, and up to as many empty ones that are spread over fewer than ten atoms. The optical permittivity is from r²SCAN in VASP.", "check_against_measurements": {"summary": "Barriers for holes were compared with 18 photoemission values from three groups, mostly of simple oxides on GaN. A change of insulator within one group's values was 0.63 eV off, against 1.03 eV for predicting no change, but among the metal oxides alone it was hardly better than predicting no change. Barriers for electrons failed the same check (1.6 eV off, no better than no change), and oxynitrides, the interface's own dipole and the other properties are unchecked.", "properties": {"barrier for holes": {"bar": "missed, with an error in a change of 0.63 eV, where 0.5 was allowed and predicting no change gives 1.03", "least_change_taken_as_resolved": "0.65 eV"}}, "failed": {"barrier for electrons": "an error in a change of 1.63 eV, against a bar of 0.50 and 1.60 for predicting no change"}}, "known_limit": "Against 12 measured cases on GaN and SiC, ten of this method's conduction edges were within about 0.8 eV, as often high as low. MgO's was about 3 eV too low, and that of an oxide of Al and Ti 1.5 eV too high. So a change in the barrier for electrons between insulators was no better than predicting none.", "caveats": ["By our own rule, a cell is partly crystallised if its cations' strongest Bragg peak is over half a perfect crystal's. Glassy ones have 0.15 to 0.4 of it, and some lie between.", "The hybrid's gaps of these glasses can miss those of real films by about 2 eV either way. Silica's is 9.9 eV against a measured 8.9 (Afanas'ev and Stesmans, 2000), and MgO's barriers on GaN are 2.3 eV for holes and 0.1 for electrons, against a measured 1.2 and 2.8 (Supardan and colleagues, 2019)."], "quench_ps": 13.8, "partly_crystallised": true, "density_g_cm3": 5.79, "optical_permittivity_zz": 4.426, "gap_ev": {"r2scan": 2.745, "hse06": 3.54, "dielectric_dependent_pbe0": 4.083, "dielectric_dependent_pbe0_with_vibrations": 3.991}, "cations": {"La": {"anions_around": 5.844, "median_bond_angstrom": 2.449}, "Y": {"anions_around": 5.75, "median_bond_angstrom": 2.287}}, "largest_force_left_ev_angstrom": 0.058, "structure_from_learned_potential": {"lattice_angstrom": [[12.062, 0.0, 0.0], [0.0, 12.062, 0.0], [0.0, 0.0, 12.062]], "sites_fractional": [["O", 0.5778, 0.598, 0.2587], ["La", 0.9992, 0.7372, 0.4671], ["N", 0.2929, 0.2338, 0.6549], ["O", 0.403, 0.5456, 0.5847], ["La", 0.4593, 0.7877, 0.2912], ["La", 0.229, 0.5259, 0.4242], ["N", 0.4159, 0.9125, 0.4432], ["La", 0.1686, 0.6711, 0.8661], ["O", 0.6136, 0.3897, 0.0872], ["O", 0.1323, 0.4585, 0.2651], ["La", 0.9935, 0.3839, 0.0046], ["O", 0.7025, 0.2587, 0.6317], ["Y", 0.3676, 0.0734, 0.5922], ["O", 0.7674, 0.3862, 0.2776], ["O", 0.3913, 0.3866, 0.1785], ["La", 0.2045, 0.8576, 0.0785], ["La", 0.5905, 0.9, 0.5424], ["La", 0.7511, 0.9932, 0.9355], ["O", 0.8705, 0.4429, 0.6754], ["La", 0.7517, 0.2484, 0.1256], ["O", 0.5027, 0.1714, 0.5012], ["O", 0.7703, 0.1194, 0.7961], ["Y", 0.5531, 0.6097, 0.4659], ["La", 0.7805, 0.5806, 0.2401], ["N", 0.5923, 0.426, 0.4557], ["O", 0.3836, 0.1235, 0.1432], ["O", 0.3169, 0.713, 0.7649], ["O", 0.0374, 0.3192, 0.8123], ["O", 0.08, 0.2103, 0.3392], ["Y", 0.4792, 0.2573, 0.0687], ["Y", 0.0756, 0.6262, 0.1982], ["O", 0.5952, 0.1395, 0.9872], ["La", 0.5937, 0.1901, 0.7739], ["N", 0.9579, 0.9479, 0.3497], ["N", 0.6583, 0.6278, 0.6264], ["O", 0.5078, 0.0316, 0.7088], ["O", 0.2139, 0.4828, 0.8413], ["O", 0.15, 0.7381, 0.3294], ["O", 0.9847, 0.643, 0.8068], ["La", 0.054, 0.4867, 0.6873], ["La", 0.666, 0.457, 0.9181], ["La", 0.0966, 0.9447, 0.7196], ["La", 0.808, 0.7156, 0.726], ["O", 0.8092, 0.0435, 0.1285], ["O", 0.378, 0.6618, 0.4062], ["O", 0.2958, 0.345, 0.418], ["La", 0.2254, 0.2832, 0.2254], ["O", 0.9388, 0.5992, 0.3393], ["La", 0.1736, 0.9419, 0.3726], ["La", 0.412, 0.8861, 0.8119], ["O", 0.9456, 0.2713, 0.1557], ["O", 0.1881, 0.873, 0.8899], ["O", 0.2779, 0.9489, 0.6868], ["O", 0.0323, 0.7808, 0.0996], ["O", 0.8587, 0.8586, 0.8594], ["O", 0.7236, 0.6394, 0.9091], ["O", 0.2676, 0.1001, 0.4344], ["La", 0.4289, 0.3522, 0.5614], ["La", 0.9589, 0.3638, 0.354], ["O", 0.5768, 0.4112, 0.7487], ["O", 0.7555, 0.7534, 0.1381], ["O", 0.0401, 0.1076, 0.6326], ["La", 0.891, 0.2413, 0.7001], ["O", 0.9288, 0.5523, 0.0992], ["O", 0.4019, 0.8336, 0.1004], ["Y", 0.5544, 0.4167, 0.2664], ["O", 0.1824, 0.3318, 0.0421], ["La", 0.4493, 0.0928, 0.3315], ["Y", 0.7008, 0.4463, 0.6171], ["O", 0.8769, 0.2275, 0.4788], ["Y", 0.1592, 0.2287, 0.5158], ["O", 0.1231, 0.8682, 0.548], ["O", 0.4887, 0.5802, 0.9453], ["O", 0.81, 0.3362, 0.9592], ["La", 0.5854, 0.7224, 0.0329], ["O", 0.2086, 0.6372, 0.0577], ["La", 0.6863, 0.2288, 0.4367], ["O", 0.7136, 0.0237, 0.4348], ["La", 0.2355, 0.2867, 0.8377], ["O", 0.881, 0.8384, 0.5935], ["O", 0.4057, 0.3229, 0.9221], ["O", 0.0792, 0.3944, 0.5166], ["O", 0.162, 0.0057, 0.1899], ["La", 0.9907, 0.0821, 0.2048], ["La", 0.3055, 0.7617, 0.5686], ["La", 0.4882, 0.6055, 0.7431], ["La", 0.7499, 0.9091, 0.2705], ["O", 0.1342, 0.628, 0.5665], ["La", 0.8955, 0.0226, 0.5097], ["O", 0.5819, 0.2274, 0.2551], ["O", 0.5648, 0.956, 0.2279], ["O", 0.6312, 0.7812, 0.3954], ["Y", 0.4964, 0.9916, 0.0705], ["La", 0.8929, 0.7206, 0.9919], ["O", 0.4827, 0.7937, 0.6591], ["La", 0.3309, 0.489, 0.021], ["N", 0.5793, 0.8879, 0.9384]]}, "structure_after_r2scan": {"lattice_angstrom": [[11.928, -0.873, -0.176], [-0.873, 12.347, 0.139], [-0.176, 0.139, 11.859]], "sites_fractional": [["O", 0.6216, 0.5768, 0.2606], ["La", 0.9612, 0.6966, 0.4956], ["N", 0.2898, 0.2098, 0.6673], ["O", 0.3099, 0.4559, 0.6643], ["La", 0.4017, 0.757, 0.2904], ["La", 0.2202, 0.4967, 0.4716], ["N", 0.3894, 0.9152, 0.4028], ["La", 0.2354, 0.7128, 0.9538], ["O", 0.6127, 0.3865, 0.0861], ["O", 0.1345, 0.4581, 0.2841], ["La", 0.0111, 0.3995, 0.0014], ["O", 0.7398, 0.2805, 0.6269], ["Y", 0.3496, 0.0652, 0.6079], ["O", 0.7668, 0.369, 0.2799], ["O", 0.397, 0.3503, 0.1883], ["La", 0.2157, 0.9796, 0.0453], ["La", 0.56, 0.9182, 0.5114], ["La", 0.8058, 0.9923, 0.9205], ["O", 0.8772, 0.5796, 0.6491], ["La", 0.7453, 0.2473, 0.1128], ["O", 0.4866, 0.1612, 0.4945], ["O", 0.7985, 0.1247, 0.7911], ["Y", 0.5749, 0.6122, 0.4485], ["La", 0.8054, 0.5601, 0.1966], ["N", 0.5979, 0.4159, 0.463], ["O", 0.3953, 0.0773, 0.1125], ["O", 0.2984, 0.7026, 0.7653], ["O", 0.0384, 0.3617, 0.8035], ["O", 0.0625, 0.2022, 0.3465], ["Y", 0.4686, 0.2436, 0.0623], ["Y", 0.1138, 0.6299, 0.218], ["O", 0.5939, 0.1543, 0.9761], ["La", 0.6262, 0.1859, 0.7737], ["N", 0.9434, 0.9451, 0.3223], ["N", 0.6191, 0.6024, 0.6371], ["O", 0.5154, 0.0336, 0.694], ["O", 0.1965, 0.5239, 0.9156], ["O", 0.1897, 0.733, 0.3552], ["O", 0.0631, 0.7153, 0.845], ["La", 0.0748, 0.5546, 0.7455], ["La", 0.6508, 0.4593, 0.9116], ["La", 0.0685, 0.9368, 0.7439], ["La", 0.77, 0.7207, 0.7207], ["O", 0.7854, 0.0415, 0.1207], ["O", 0.3939, 0.6162, 0.4431], ["O", 0.2857, 0.3281, 0.4299], ["La", 0.2073, 0.2942, 0.236], ["O", 0.9452, 0.5911, 0.3292], ["La", 0.142, 0.9179, 0.3592], ["La", 0.4498, 0.8791, 0.7979], ["O", 0.9438, 0.2774, 0.1566], ["O", 0.0663, 0.0024, 0.9301], ["O", 0.2661, 0.9275, 0.7109], ["O", 0.1226, 0.796, 0.0944], ["O", 0.8845, 0.8601, 0.8291], ["O", 0.7549, 0.6369, 0.9205], ["O", 0.2368, 0.0727, 0.4552], ["La", 0.4333, 0.3376, 0.57], ["La", 0.955, 0.3521, 0.3566], ["O", 0.5854, 0.372, 0.7429], ["O", 0.7964, 0.7528, 0.1335], ["O", 0.023, 0.0938, 0.6327], ["La", 0.9216, 0.2461, 0.6718], ["O", 0.9783, 0.575, 0.083], ["O", 0.3658, 0.8869, 0.978], ["Y", 0.569, 0.3983, 0.2724], ["O", 0.1804, 0.3276, 0.0444], ["La", 0.3944, 0.096, 0.3217], ["Y", 0.7082, 0.4541, 0.6175], ["O", 0.8687, 0.2037, 0.4703], ["Y", 0.1511, 0.206, 0.5184], ["O", 0.0885, 0.8533, 0.5462], ["O", 0.4902, 0.5908, 0.9314], ["O", 0.8065, 0.3645, 0.9617], ["La", 0.6184, 0.7245, 0.0277], ["O", 0.2897, 0.637, 0.1397], ["La", 0.6799, 0.2166, 0.435], ["O", 0.7074, 0.018, 0.4118], ["La", 0.2383, 0.3196, 0.8094], ["O", 0.8359, 0.818, 0.5612], ["O", 0.3998, 0.3396, 0.928], ["O", 0.0652, 0.3593, 0.5389], ["O", 0.1772, 0.0599, 0.2101], ["La", 0.9811, 0.091, 0.1949], ["La", 0.2659, 0.7766, 0.5761], ["La", 0.4436, 0.5975, 0.7305], ["La", 0.7368, 0.8827, 0.2638], ["O", 0.124, 0.6222, 0.5726], ["La", 0.8893, 0.0036, 0.4944], ["O", 0.5679, 0.209, 0.2486], ["O", 0.5522, 0.8476, 0.1637], ["O", 0.5955, 0.7842, 0.3889], ["Y", 0.5285, 0.9811, 0.0504], ["La", 0.9427, 0.7477, 0.9898], ["O", 0.4728, 0.7871, 0.6365], ["La", 0.3442, 0.4804, 0.043], ["N", 0.6216, 0.8875, 0.9216]]}, "run_times": ["r²SCAN and HSE06 on the channel's crystal in our DFT code (4 atoms): 11 s on 16 vCPUs (Intel Xeon).", "melt, quench and vibrations of the glass with PET-MAD, 6 runs (97 atoms): 1,640 to 1,784 s each on 4 vCPUs (AMD EPYC).", "r²SCAN relaxation of the glass in our DFT code, 6 runs (97 atoms): 188 to 955 s each on 16 vCPUs (AMD EPYC, Intel Xeon).", "levels of the glass in our DFT code, once with HSE06 and twice with dielectric-dependent PBE0, 6 runs (97 atoms): 416 to 800 s each on 16 vCPUs (AMD EPYC, Intel Xeon).", "melt and quench of the insulator on the channel with PET-MAD, 10 runs (274 atoms): 851 to 2,939 s each on 16 vCPUs (AMD EPYC, Intel Xeon).", "r²SCAN relaxation of the stack in our DFT code, 10 runs (364 atoms): 649 to 2,013 s each on 16 vCPUs (AMD EPYC, Intel Xeon)."]}